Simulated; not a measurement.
{"formula": "SrSn2", "space_group": "P-3m1", "property": "optical response and colour of a metal", "method": {"name": "r²SCAN", "program": "dft", "known_error": "In our tests on 21 metals, its reflectance near 633 nm missed the measured one by 4 percentage points in the median, but by 19 to 28 in copper, TiN and AuAl₂, and in an earlier test by 38 in VN."}, "notes": ["The spectrum is that of independent particles, without local fields or spin–orbit coupling. The free electrons' damping isn't calculated, but taken as 0.1 eV. The transitions between bands are smeared by 0.1 eV, and their lifetimes, which would smooth peaks and dips, are left out.", "A reflectance is a flat surface's at normal incidence, and the colour is that of its mirror reflection in daylight. They and ε are means over polarisations. The film is free-standing and has that mean ε, and the sunlight is AM1.5G. The sphere is far smaller than the wavelength, and a value for a range is a mean over photon energy."], "caution": "Some of these results are doubtful; see the notes after them.", "values": {"unscreened_plasma_energy_of_free_electrons_eV": null, "polarisation_of_plasmon_and_onset": "none, as they are those of the mean ε", "lowest_plasmon_eV": null, "interband_onset_eV": null, "reflectance_percent": {"450 nm": 51, "550 nm": 52, "633 nm": 50, "650 nm": 49}, "permittivity_at_633_nm": {"ε1": 20, "ε2": 20}, "interband_ε2": {"0.5 eV": 10, "0.75 eV": 9.4, "1 eV": 10, "1.25 eV": 10, "1.5 eV": 10, "2 eV": 20, "3 eV": 23, "5 eV": 5.5}, "colour_CIELAB": {"L*": 77, "a*": -1, "b*": 0, "C*": 1}, "sunlight_absorbed_by_an_opaque_piece_percent": 53, "daylight_through_a_10_nm_film_percent": 18, "width_of_hyperbolic_range_eV": 0.0, "absorption_of_a_small_sphere_in_water_um2_per_um3": {"400 to 700 nm": 8.6, "700 to 1350 nm": 2.5}, "mean_interband_ε2_from_800_to_2500_nm": 10}, "structure": {"cell": {"a": 4.583, "c": 5.461}, "sites": [["Sr", "1a", 0, 0, 0], ["Sn", "2d", "1/3", "2/3", 0.3873]], "relaxed_in": "r²SCAN", "starting_structure": "a calculated one, made by putting other elements into a structure from the Materials Project or the Crystallography Open Database and relaxing it with the learned potential PET-OMat"}, "ground_state": {"method": "r²SCAN", "program": "dft", "energy_above_hull_meV_per_atom": 12, "magnetic_order": "none"}, "notes_on_the_results": {"notes": ["In this method it is a semimetal, whose few free carriers depend on how the Fermi level is smeared. Their plasma energy comes out about 1.3 eV (1.4 across c and 1.0 along c), which is too rough to count as a value, and the plasmon gets none either.", "Up to 8 eV, the mean ε₂ of the transitions between bands has a local peak of 24 at 3.2 eV. It is already over 1 at 0.3 eV, the lowest energy that is looked at, so no onset is given.", "The absorption of a small sphere of it in water has no strong, clear peak between 0.5 and 5 eV, but rises to 84 μm² per μm³ by 5 eV. The sphere's plasmon needs ε₁ near −3.5 and a small ε₂.", "From 3.01 eV to 3.72 eV, ε₁ is negative for one polarisation and positive for another, and that is the widest of several such stretches. But to count as hyperbolic it has to be larger in size than ε₂ in both, and no such range is 0.05 eV wide. Within that stretch it comes nearest at 3.24 eV, where ε is −7.0 + 28i across c and 4.3 + 17i along c.", "The remaining notes are on the crystal's structure and ground state.", "The crystal lies 12 meV per atom above another structure of this formula, one built by analogy with a form of CaGe₂, in space group P6_3mc."]}, "run_times": {"this_property": ["r²SCAN single point with independent-particle optics (3 atoms, 448 k-points, 52 bands, k·p interpolation between the k-points): 22 s on 4 vCPUs (AMD EPYC)."]}}